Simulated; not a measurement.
{"formula": "Sc5Ge2Sb2", "space_group": "Cmce", "property": "relaxed structure and formation energy", "method": {"name": "r²SCAN", "program": "dft", "known_error": "On compounds other than oxides and halides in our tests, it missed measured formation enthalpies by 0.06 eV per atom and volumes by 1.6% on average. Its competing phases and elements may have used any of our builds. Put on one zero, their energies agreed within 0.13 meV per atom in nine of ten, but about one magnetic run in fifty ended in another state."}, "notes": ["A learned potential took the relaxation's first steps, and DFT finished it. No distortion of lower symmetry was looked for, except any that an order of spins or orbitals brings, so the crystal may be unstable against one.", "The values with spin–orbit coupling rest on a further run, with no atom moved and the spins started along c. All the others leave it out.", "The hull is built from a list of measured and predicted phases of these elements, in the same method. Most of those were relaxed by a learned potential and then loosely by DFT, which in a few left the potential's cell as it was.", "In our tests the cohesive energies of 22 transition metals missed by 0.4 eV per atom on average, and a compound carries its elements' errors in proportion.", "The states at the Fermi level are averaged over about 0.1 eV.", "A label such as Sc1 counts that element's sites, in the structure's order.", "The formation energy is relative to hcp Sc (ferromagnetic in r²SCAN, unlike the real metal; the moments lower that metal by about 40 meV per Sc atom), diamond Ge and rhombohedral Sb.", "Our list of phases has no other structure of this formula, so none was compared."], "caution": "Some of these results are doubtful; see the notes after them.", "values": {"formation_energy_eV_per_atom": -1.029, "energy_above_hull_meV_per_atom": 0, "cohesive_energy_eV_per_atom": 4.69, "band_gap_eV": 0.0, "states_at_fermi_level_per_eV_per_atom": 0.76, "unenhanced_sommerfeld_coefficient_mJ_per_K2_per_mol_of_atoms": 1.8, "density_g_per_cm3": 5.15, "volume_Å3_per_atom": 22.0, "magnetic_order": "ferromagnetic", "kind_of_order_is_decided_in_this_method": false, "net_moment_μB_per_formula_unit": 0.63, "formation_energy_with_spin_orbit_eV_per_atom": -1.029, "band_gap_with_spin_orbit_eV": 0.0, "dimensions_of_bonding": 3, "is_polar": false, "nearest_neighbours_Å": {"Sc–Ge": 2.74, "Sc–Sb": 2.92}, "neighbours": {"Sc1": "4 Ge (2 at 2.87 and 2 at 2.89 Å), 2 Sb at 2.92 Å and 8 Sc (4 at 3.31 and 4 at 3.32 Å)", "Sc2": "3 Ge (1 at 2.74 and 2 at 2.87 Å), 3 Sb (1 at 2.96 and 2 at 3.02 Å) and 4 Sc at 3.31 to 3.56 Å", "Ge": "8 Sc (2 at 2.74, 5 at 2.87 and 1 at 2.89 Å) and 1 Ge at 2.96 Å", "Sb": "7 Sc (1 at 2.92, 2 at 2.96 and 4 at 3.02 Å)"}, "shortest_distances_of_other_pairs_Å": {"Sb–Sb": 3.94}, "lowest_mixture_of_other_formulas": [{"formula": "ScSb", "space_group": "Fm-3m", "share_of_atoms": 0.444, "formation_energy_eV_per_atom": -1.121, "structure_is_from": "the Materials Project"}, {"formula": "Sc5Ge3", "space_group": "P6_3/mcm", "share_of_atoms": 0.296, "formation_energy_eV_per_atom": -0.919, "structure_is_from": "the Materials Project"}, {"formula": "Sc4Ge3", "space_group": "I-43d", "share_of_atoms": 0.259, "formation_energy_eV_per_atom": -0.928, "structure_is_from": "OQMD"}], "energy_above_that_mixture_meV_per_atom": -18}, "structure": {"cell": {"a": 14.238, "b": 7.451, "c": 7.466}, "sites": [["Sc", "4a", 0, 0, 0], ["Sc", "16g", 0.1249, 0.1612, 0.3384], ["Ge", "8f", 0, 0.1411, 0.6396], ["Sb", "8d", 0.2051, 0, 0]], "relaxed_in": "r²SCAN", "before_relaxation": {"source": "a calculated one from the Alexandria database", "space_group": "Cmce", "cell": {"a": 14.294, "b": 7.452, "c": 7.463}, "sites": [["Sc", "4a", 0, 0, 0], ["Sc", "16g", 0.1255, 0.1629, 0.3367], ["Ge", "8f", 0, 0.1393, 0.6378], ["Sb", "8d", 0.2058, 0, 0]]}}, "notes_on_the_results": {"notes": ["The relaxed crystal is itself among the listed phases, one from Alexandria.", "The magnetic order is undecided, since the lowest states are too close to rank with confidence. DFT often gives a metal weak moments that the real one lacks, so this one's may not be real.", "Its states at the Fermi level have no value with spin–orbit coupling, since the ground state and the further runs with it and without it don't all have the same net moment, which may or may not be the coupling's doing."]}, "run_times": {"relaxation_and_ground_state": ["The learned potential PET-MAD, first guess at the structure, which DFT may not use (18 atoms): 9 s on 4 vCPUs (Intel Xeon).", "r²SCAN single point, 11 runs (18 atoms): from 14 s (90 k-points, light settings) to 2.0 min (90 k-points, spin-polarised, light settings) on 4 vCPUs, summing to 11 min.", "r²SCAN single point (18 atoms, 300 k-points, spin-polarised): 4 s on one H100 GPU.", "r²SCAN relaxation (18 atoms, 90 k-points, spin-polarised, 5 steps): 3.0 min on 4 vCPUs (Intel Xeon 6975P-C).", "r²SCAN single point with band energies (18 atoms, 300 k-points, bands at 122 k-points, spin-polarised): 1.7 min on 16 vCPUs (AMD EPYC).", "r²SCAN single point with density of states, 2 runs (18 atoms, 48 k-points, 384-point k-mesh for the density of states, spin-polarised): 1.9 to 6.3 min each on 4 vCPUs (Intel Xeon).", "r²SCAN+SOC single point with density of states (18 atoms, 48 k-points, 384-point k-mesh for the density of states): 62 s on one H100 GPU.", "Together these used 2.0 vCPU-hours and 66 s of an H100."]}}